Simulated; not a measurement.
{"formula": "Ti2SnO6", "space_group": "P-31m", "property": "point defect", "of": {"defect": "F on O's site"}, "method": {"name": "HSE06 supercell at one k-point, with the atoms held where r²SCAN left them after a search in PBEsol, and corrected for its size", "program": "VASP 6.6.1, with our DFT code for the band gap and the permittivities, and pydefect 0.10.1 for the correction", "known_error": "Twenty donors' levels were 0.13 eV from measured ones on average, but the eight deeper than 0.1 eV were 0.3 off and the worst 1.2."}, "notes": ["Charges from +1 to −1 were calculated, in a supercell of 72 atoms whose images lie 10.0 Å apart. There, at one mean-value k-point, away from Γ, VASP relaxed ten defect structures with PBEsol, and then, with r²SCAN, the best at each charge that the defect held. A relaxation stops, often at its first step in the second functional, once it is predicted to gain under 4 meV more in the first or 8 meV in the second, and that gain is counted. One that runs out of steps may have up to 50 meV left. The size correction (after Kumagai and Oba) uses a static permittivity of 18 to 58 by axis.", "Only the nearest neighbours are listed, so longer bonds may be left out.", "A shallow level's depth isn't the hybrid's own, since the model takes its mass and permittivity from the study in r²SCAN. In such a compound of Ti, HSE06's gap may be too wide as well as too narrow, and the levels' depths err with it.", "The remaining notes are on the crystal's structure and ground state.", "The gap in r²SCAN is typically 20 to 30% too narrow, by our tests."], "caution": "Some of these results are doubtful; see the notes after them.", "values": {"host_band_gap_eV": 3.47, "stable_charges": [1, 0], "transition_levels": [{"charges": "+1/0", "above_valence_band_eV": 3.47, "below_conduction_band_eV": 0.0, "kind": "shallow donor"}]}, "structure": {"cell": {"a": 5.012, "c": 4.449}, "sites": [["Ti", "2c", "1/3", "2/3", 0], ["Sn", "1b", 0, 0, 0.5], ["O", "6k", 0.3435, 0, 0.2356]], "relaxed_in": "r²SCAN", "starting_structure": "a calculated one from the Alexandria database"}, "ground_state": {"method": "r²SCAN", "program": "our DFT code", "energy_above_hull_meV_per_atom": 45, "magnetic_order": "none"}, "notes_on_the_results": {"notes": ["VASP then ran HSE06 on two of the defect's structures and on the perfect cell, with the atoms held. Those are the states that were stable in r²SCAN or might become so, and the hybrid hasn't tested any other charge. The valence-band top is the perfect cell's highest level, moved by r²SCAN's step from its k-point to the true top, and the gap of 3.5 eV is HSE06's by our DFT code. These values leave out spin–orbit coupling, which hardly changes the ground state's gap.", "As the Fermi level rises through the gap, the defect's charge goes from +1 to 0. (+1/0) is shallow: no deeper state of its electron was found, and a hydrogen-like model with a calculated band mass of 0.87 free-electron masses binds it by under 0.01 eV. No negative state was found to be stable in the gap.", "Counting from the valence-band top, the study from r²SCAN's energies, in the same gap, has (+1/0) shallow, under 0.01 eV from the conduction-band bottom by a hydrogen-like model.", "At a charge of +1, it has 1 Sn at 2.15 Å and 2 Ti at 2.16 Å, where O had 2 Ti at 1.95 Å and 1 Sn at 2.09 Å.", "In HSE06 some of the charge is in a band at a charge of 0, so that state is left out.", "At a charge of −1 the extra electrons spread widely from each of the search's usual starting structures that settled in PBEsol, whose conduction band lies too low. So four distorted starting structures were relaxed again at a k-point where that band lies 0.12 eV higher. None gave a settled structure with those electrons localised in the gap. A DX centre isn't ruled out.", "These further numbers aren't settled. A state at a charge of 0 isn't counted, since some of the charge is in a band. If it is counted, then by HSE06's own states, at +1 and 0, (+1/0) lies 0.14 eV inside the conduction band. The energy of so spread an electron depends on the cell. At its one k-point, the perfect crystal's lowest empty level lies 0.38 eV above the conduction-band bottom, and the electron gains up to 0.17 eV by exchange with itself."]}, "run_times": {"this_property": ["Our DFT code, r²SCAN single point (9 atoms, 5×5×5 k-mesh): 5 s on 4 vCPUs (Intel Xeon 6975P-C).", "Our DFT code, HSE06 single point with band energies (9 atoms, 5×5×5 k-mesh, bands at 5 k-points): 22 s on 16 vCPUs (AMD EPYC).", "Our DFT code, r²SCAN single point with band energies (9 atoms, 252 k-points, bands at 4 k-points): 5 s on 4 vCPUs (Intel Xeon 6975P-C).", "Our DFT code, r²SCAN DFPT Γ-point phonons, permittivity and Born charges with their ground state (9 atoms, 150 k-points, further k-points of its own for the field's response): 42 s on 4 vCPUs (Intel Xeon 6975P-C).", "pydefect, finite-size charge corrections, 12 runs: 2 to 4 s each on 4 vCPUs, summing to 32 s.", "Its runs, timed or not, include those on the perfect crystal, and the semilocal search for the defect's structures."]}}